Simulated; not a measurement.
{"formula": "LaAuGa", "space_group": "Imm2", "property": "relaxed structure and formation energy", "method": {"name": "r²SCAN", "program": "our DFT code", "known_error": "On alloys and other crystals with few anions or none in our tests, it missed measured formation enthalpies by 0.05 eV per atom and volumes by 1.5% on average. Its competing phases and elements may have used any of our builds. Put on one zero, their energies agreed within 0.13 meV per atom in nine of ten, but about one magnetic run in fifty ended in another state."}, "notes": ["A learned potential took the relaxation's first steps, and DFT finished it. No distortion of lower symmetry was looked for, except any that an order of spins or orbitals brings, so the crystal may be unstable against one.", "The values with spin–orbit coupling rest on a further run, with no atom moved. All the others leave it out. In our tests on six compounds, our DFT code and VASP differed by 0.01 eV per atom on average in the coupling's effect on the formation energy.", "The hull is built from a list of measured and predicted phases of these elements, in the same method. Most of those were relaxed by a learned potential and then loosely by DFT, which in a few left the potential's cell as it was.", "In our tests the cohesive energies of 22 transition metals missed by 0.4 eV per atom on average, and a compound carries its elements' errors in proportion.", "The states at the Fermi level are averaged over about 0.1 eV.", "A label such as La1 counts that element's sites, in the structure's order.", "The formation energy is relative to double hcp La, fcc Au and α-Ga."], "values": {"formation_energy_eV_per_atom": -0.905, "energy_above_hull_meV_per_atom": 0, "cohesive_energy_eV_per_atom": 4.3, "band_gap_eV": 0.0, "states_at_fermi_level_per_eV_per_atom": 0.42, "unenhanced_sommerfeld_coefficient_mJ_per_K2_per_mol_of_atoms": 0.98, "density_g_per_cm3": 9.67, "volume_Å3_per_atom": 23.22, "magnetic_order": "none", "formation_energy_with_spin_orbit_eV_per_atom": -0.928, "band_gap_with_spin_orbit_eV": 0.0, "states_at_fermi_level_with_spin_orbit_per_eV_per_atom": 0.42, "dimensions_of_bonding": 3, "is_polar": true, "nearest_neighbours_Å": {"Au–Ga": 2.69, "La–Ga": 3.15}, "neighbours": {"La1": "6 Ga (4 at 3.15 and 2 at 3.36 Å), 6 Au (4 at 3.29 and 2 at 3.35 Å) and 2 La at 3.79 Å", "La2": "6 Ga (2 at 3.19 and 4 at 3.48 Å), 6 Au (2 at 3.21 and 4 at 3.26 Å) and 2 La at 3.79 Å", "Au": "3 Ga (2 at 2.69 and 1 at 2.72 Å), 6 La at 3.21 to 3.35 Å and 1 Au at 3.41 Å", "Ga": "3 Au (2 at 2.69 and 1 at 2.72 Å), 1 Ga at 2.87 Å and 6 La at 3.15 to 3.48 Å"}, "lowest_mixture_of_other_formulas": [{"formula": "La2Au3Ga", "space_group": "Pmm2", "share_of_atoms": 0.667, "formation_energy_eV_per_atom": -0.895, "structure_is_from": "Alexandria"}, {"formula": "LaGa2", "space_group": "P6/mmm", "share_of_atoms": 0.333, "formation_energy_eV_per_atom": -0.819, "structure_is_from": "the Materials Project"}], "energy_above_that_mixture_meV_per_atom": -35}, "structure": {"cell": {"a": 4.646, "b": 7.535, "c": 7.958}, "sites": [["La", "2a", 0, 0, 0], ["La", "2b", 0, 0.5, 0.0544], ["Au", "4d", 0, 0.2263, 0.3631], ["Ga", "4d", 0, 0.3093, 0.6962]], "relaxed_in": "r²SCAN", "before_relaxation": {"source": "a calculated one, made by putting other elements into a structure from the Materials Project or the Crystallography Open Database and relaxing it with the learned potential PET-OMat", "space_group": "Imm2", "cell": {"a": 4.679, "b": 7.54, "c": 8.015}, "sites": [["La", "2a", 0, 0, 0], ["La", "2b", 0, 0.5, 0.0466], ["Au", "4d", 0, 0.2313, 0.3597], ["Ga", "4d", 0, 0.3063, 0.6921]]}}, "notes_on_the_results": {"notes": ["Another structure of this formula, one built by analogy with a form of LaAuAl, in space group Pnma, lies 43 meV per atom above the crystal.", "The relaxed crystal is itself among the listed phases, one from Alexandria.", "No lower state came from starting with parallel or opposed spins."]}, "run_times": {"relaxation_and_ground_state": ["The learned potential PET-MAD, first guess at the structure, which DFT may not use (6 atoms): 10 s on 4 vCPUs (Intel Xeon).", "Our DFT code, r²SCAN single point, 9 runs: from 12 s (6 atoms, 256 k-points, light settings) to 47 s (12 atoms, 128 k-points, spin-polarised, light settings) on 4 vCPUs (AMD EPYC), summing to 3.8 min.", "Our DFT code, r²SCAN single point, 2 runs (12 atoms, 128 k-points, spin-polarised, light settings): 15 to 20 s each on 16 vCPUs (AMD EPYC).", "Our DFT code, r²SCAN relaxation (6 atoms, 256 k-points, 5 steps): 24 s on 4 vCPUs (AMD EPYC).", "Our DFT code, r²SCAN relaxation (6 atoms, 720 k-points, 4 steps): 15 s on 16 vCPUs (AMD EPYC).", "Our DFT code, r²SCAN single point with band energies (6 atoms, 320 k-points, bands at 231 k-points): 14 s on 16 vCPUs (AMD EPYC).", "Our DFT code, r²SCAN single point with density of states (6 atoms, 144 k-points, 1,152-point k-mesh for the density of states): 19 s on 4 vCPUs (AMD EPYC).", "Our DFT code, r²SCAN+SOC single point with density of states (6 atoms, 144 k-points, 1,152-point k-mesh for the density of states): 24 s on 16 vCPUs (AMD EPYC).", "Together these used 42 vCPU-minutes."]}}